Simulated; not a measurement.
{"formula": "N3SO2F", "space_group": "Cc", "property": "band gap", "method": {"name": "HSE06, without phonons or spin–orbit coupling, but for the values that name the coupling", "program": "dft", "known_error": "In our tests on crystals of molecules or rare-gas atoms, HSE06's gap was 2 to 4.6 eV narrower than our G₀W₀'s and 3.8 narrower than one measured band gap, though 0.3 above one edge of absorption."}, "notes": ["HSE06's band edges were sought on its k-mesh, at points where the ground state's bands lie at or near their edges, and where its own levels pointed to a narrower gap. So a place that symmetry doesn't fix is usually taken from those bands, and is only rough.", "Coordinates of k are in the reciprocal axes of the conventional cell."], "values": {"band_gap_eV": 6.07, "gap_type": "indirect", "valence_top_at": "Γ", "conduction_bottom_at": "near k = (0.36, 1, −0.15)", "least_direct_gap_eV": 6.14, "least_direct_gap_at": "zone-boundary point k = (0, 1, 0)", "band_gap_with_spin_orbit_eV": 6.07}, "structure": {"cell": {"a": 6.868, "b": 13.221, "c": 4.907, "beta": 121.28}, "sites": [["N", "4a", 0, 0.0904, 0], ["N", "4a", 0.1607, 0.1296, 0.0546], ["N", "4a", 0.3321, 0.1823, 0.131], ["S", "4a", 0.4863, 0.145, 0.9789], ["O", "4a", 0.089, 0.2667, 0.4465], ["O", "4a", 0.3727, 0.0724, 0.7324], ["F", "4a", 0.1799, 0.4124, 0.7738]], "relaxed_in": "r²SCAN+rVV10", "starting_structure": "a measured one from the Crystallography Open Database"}, "ground_state": {"method": "r²SCAN+rVV10", "program": "dft", "energy_above_hull_meV_per_atom": 343, "band_gap_eV": 4.89, "magnetic_order": "none"}, "notes_on_the_results": {"notes": ["Spin–orbit coupling doesn't change the gap in r²SCAN on this structure, and so is taken not to change HSE06's.", "The remaining notes are on the crystal's structure and ground state.", "Its volume ends 6% smaller than in the measured structure from which it began. The calculation leaves out thermal and zero-point expansion."]}, "run_times": {"this_property": ["HSE06 single point with band energies (14 atoms, 36 k-points, bands at 5 k-points): 23 s on 16 vCPUs (AMD EPYC).", "r²SCAN single point, 2 runs (14 atoms): 8 s (48 k-points) and 14 s (216 k-points) on 4 vCPUs (AMD EPYC).", "r²SCAN single point with band energies, 3 runs (14 atoms, 48 k-points): from 9 s (bands at 30 k-points) to 18 s (bands at 112 k-points) on 4 vCPUs, summing to 38 s.", "r²SCAN+SOC single point with band energies (14 atoms, 48 k-points, with a search for the band edges over many further k-points): 30 s on 16 vCPUs (Intel Xeon).", "Together these used 18 vCPU-minutes.", "Of these, the runs added for a study of the band edges with spin–orbit coupling (methods run: r²SCAN, r²SCAN+SOC) used 12 vCPU-minutes.", "A calculation may also rest on runs that weren't added for it."]}}